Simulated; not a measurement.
{"formula": "La5PdGa4", "space_group": "P4/mmm", "property": "electric field gradients and quadrupole couplings", "method": {"name": "r²SCAN", "program": "our DFT code", "known_error": "In our tests on 74 crystals, 83 quadrupole couplings of various elements lay typically 10% from the measured ones, and within 25% four times in five, though small ones can be far off."}, "notes": ["The gradients are for atoms at rest. Vzz is the tensor's principal value of largest size. A coupling is the size of eQVzz/h, for the isotope's tabulated quadrupole moment Q (Stone, IAEA, INDC(NDS)-0833, 2021). A site's number counts its element's sites in the structure's order.", "The gradient at Pd is what is left of large parts that cancel. In our repeats of gradients over 0.3 × 10²¹ V/m² that passed our other checks, our DFT code's and VASP's sizes differed by over a quarter at 3 of 36 sites of Pd and 12 of 55 of Pt.", "At La1, La2, La3 and Pd, a coarser mesh of k-points may change the gradient by up to a quarter, or by 0.04 × 10²¹ V/m² where it is small."], "caution": "Some of these results are doubtful; see the notes after them.", "values": {"sites": {"La1": {"Vzz_1e21_V_per_m2": -0.56, "asymmetry": 0.0, "isotope": "139La", "quadrupole_coupling_size_MHz": 2.77, "highest_NQR_line_MHz": 0.593}, "La2": {"Vzz_1e21_V_per_m2": 0.06, "asymmetry": 0.0, "isotope": "139La", "quadrupole_coupling_size_MHz": 0.31, "highest_NQR_line_MHz": 0.066}, "La3": {"Vzz_1e21_V_per_m2": 1.79, "asymmetry": 0.0, "isotope": "139La", "quadrupole_coupling_size_MHz": 8.92, "highest_NQR_line_MHz": 1.91}, "Pd": {"Vzz_1e21_V_per_m2": -3.49, "asymmetry": 0.0, "isotope": "105Pd", "quadrupole_coupling_size_MHz": 55.6, "highest_NQR_line_MHz": 16.7}, "Ga1": {"Vzz_1e21_V_per_m2": 0.53, "asymmetry": 0.0, "Vzz_axis": "along c", "isotope": "69Ga", "quadrupole_coupling_size_MHz": 2.19, "highest_NQR_line_MHz": 1.1}, "Ga2": {"Vzz_1e21_V_per_m2": -0.7, "asymmetry": 0.0, "Vzz_axis": "along c", "isotope": "69Ga", "quadrupole_coupling_size_MHz": 2.91, "highest_NQR_line_MHz": 1.46}}}, "structure": {"cell": {"a": 3.764, "c": 18.616}, "sites": [["La", "1a", 0, 0, 0], ["La", "2g", 0, 0, 0.2026], ["La", "2g", 0, 0, 0.4042], ["Pd", "1d", 0.5, 0.5, 0.5], ["Ga", "2h", 0.5, 0.5, 0.1004], ["Ga", "2h", 0.5, 0.5, 0.3024]], "relaxed_in": "r²SCAN", "starting_structure": "a calculated one from the Alexandria database"}, "ground_state": {"method": "r²SCAN", "program": "our DFT code", "energy_above_hull_meV_per_atom": 77, "magnetic_order": "none"}, "notes_on_the_results": {"notes": ["At Ga1, a coarser mesh of k-points changes the gradient by 5%.", "By Löwdin's projections, Ga1's p orbital along the axis of Vzz holds 0.69 electrons, and the two across it 0.70 each on average; Ga2's p orbital along the axis of Vzz holds 0.75 electrons, and the two across it 0.70 each on average. These counts move charge from anions to cations, so they compare only between sites with like neighbours, and to about 0.03 electron. In our tests an imbalance of under 0.2 electron followed the gradient poorly."]}, "run_times": {"this_property": ["Our DFT code, r²SCAN single point with electric field gradients, 2 runs (10 atoms): 17 s (864 k-points) and 21 s (1,452 k-points) on 16 vCPUs (AMD EPYC).", "Our DFT code, r²SCAN single point (10 atoms, 507 k-points): 30 s on 4 vCPUs (AMD EPYC).", "Together these used 12 vCPU-minutes."]}}